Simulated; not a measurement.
{"film": "amorphous In–Zn oxide (In:Zn = 1:3)", "defect": "an oxygen vacancy", "series": "Oxygen vacancies in amorphous In–Zn oxide (In:Zn = 1:3), from site to site", "method": "Plane-wave PAW DFT in our DFT code, at the one k-point (¼, ¼, ¼) and at the film's own fixed lattice. r²SCAN found the structures, with the middle of a smooth cutoff at 330 eV in the searches and then at 540 eV. HSE06, DD-PBE0 and HISS are single points at those structures, at 510 eV. DD-PBE0 has 1/ε∞ = 0.252 of exact exchange, by the film's calculated ε∞, and HISS is a double range-separated hybrid. An even number of electrons was relaxed without spin, and then tested for a lower magnetic state in r²SCAN, but in the hybrids only at saddles with a narrow gap. \"HSE06, relaxed\" is no single point, but has each structure converged again in HSE06. At each charge DFT relaxed starting structures about the site, and for a full shell that stayed there a learned potential proposed more. The lowest form at the site was taken, which needn't be the lowest in the cell. Where hops were searched, it then settled, step by step, into any lower minimum that it reaches with its electrons kept, either over less than 0.2 eV or, if that minimum is no hop away, by a way no higher than its lowest hop. Values are for the settled form unless they say otherwise. A vacancy lies at that O site of the perfect film which is left over when all O are matched to those by the least movement, so it can move while trapped electrons stay on some of the same metals. An ionised one often settles at another site, and its main level then includes that move. Annealing, which wasn't done, would let an ionised one find lower sites and the glass close up further about it, and so raise its levels. A formation energy has the Fermi level at the conduction edge, counts O from ½O₂ and H from ½H₂ at rest, and has Kumagai and Oba's correction for a charge's images. A level (q/q′) is the Fermi level at which those charges tie. Levels are counted from the same method's conduction edge in the perfect cell, with its atoms at rest, so a negative one is in the gap and a positive one in the band. That edge is at Γ, from a 2×2×2 mesh. Electrons that spread over more than a quarter of the atoms are the band's, and give no value. Atoms' shares and charges, lengths and harmonic wavenumbers are r²SCAN's. A free energy adds the ideal gas and three modes for each atom that comes or goes, and no other change in the film's vibrations or edges. To see whether the glass itself had relaxed, each full shell's form was undone, with any missing O put back in the best of up to 25 holes. A form one hop away wasn't, and may include such a gain. It's the end of one of the lowest few hops, and others may end lower. In, Ga and Zn count as bonded to O within 2.65, 2.35 and 2.5 Å, and to H within 2.45, 2.2 and 2.25. A bond to O is broken or made if it passes that by 0.15 Å on both sides. Coordinates are in Å from the O, the vacant site, the H or the middle of two H.", "film's_making": "The film is modelled by 7 cubic, periodic and stoichiometric cells of 153 atoms, with no surface and no hydrogen of their own. A learned potential cooled each from a melt, at 30 K/ps from 1,900 to 700 K, at no pressure. Most compositions were cooled more slowly, but those like this one then tend to crystallise. 3 more of this film's cells were dropped for beginning to crystallise. r²SCAN relaxed the cells to zero pressure, though a cube keeps a shear stress of about 1 GPa, and aged them: it put a vacancy (neutral, and +2) or a proton at each O, or a hydride beside each metal atom, relaxed, undid that and relaxed again, and kept any form that was over 0.04 eV lower with no O–O or metal–metal bond. A wider search can still find lower ones. A sputtered or ALD film isn't made so, and its structure may differ.", "known_errors": "At 34 sites r²SCAN's search was repeated with twice the effort and another seed. Of their 60 forms, 49 kept their energy within 0.05 eV. Seven came out lower, by up to 0.4 eV (about 30% of r²SCAN's gap), and four higher, by up to 0.75. Forms in five compositions were relaxed again in cells eight times as large, in r²SCAN at the lower cutoff and with no new search. Some bare vacancies then gave their electrons to the band, and fell by 0.4 to 1.5 eV (30% of r²SCAN's gap or more), so the small cell can hold forms that a film wouldn't. They were all three neutral ones whose filled level lay within 0.3 eV of the conduction edge, three of 13 from there to 0.7, and seven of nine at +1 within 0.6, but none of 13 deeper forms. With electrons kept at the defect, 39 levels moved by 0.05 eV (root mean square; 4% of that gap), and 81 formation energies by 0.06, but 20 others, in which more than five atoms move over 0.5 Å, by 0.18 (15%). At the same structures, 16 r²SCAN levels differed in VASP by 0.04 eV, and 40 formation energies by 0.07 (root mean squares; 3 and 5% of the gap). From each method's conduction edge, 29 levels lay on average 0.57 eV higher in r²SCAN than in the RPA with G₀W₀'s edge, and 0.40 higher in HSE06 (19 and 14% of G₀W₀'s gap). DD-PBE0's and HISS's differed from the RPA's by 2 and 5% of it (root mean squares), though their gaps are 17% wider. Where the ionised vacancy barely stays at its site, how far it settles depends on the search. ", "lab_check": "We found no measured thermodynamic level or formation energy of this defect in an amorphous film, so those and their trends with composition are unchecked. In crystalline ZnO, each method makes the vacancy deep, with no stable +1 charge, as is observed. Its filled level's depth there was 32% (1.0 eV) less than its absorption peak's energy in HSE06, which misses our bar of 0.8 eV, and 9 to 11% less in DD-PBE0 and HISS. With no bar set, 53 neutral vacancies' filled levels in amorphous InGaZnO₄ were compared with the mean optical depths of states in two sorts of transistor, which were put down to vacancies only by comparison with DFT. On average HSE06's were 17 and 31% too shallow, DD-PBE0's 36 and 13% too deep, and HISS's within 15%. HSE06's gap of amorphous InGaZnO₄ is 21% under measured ones, and DD-PBE0's and HISS's are 8 to 9% over.", "cell": {"atoms": "In18 Zn54 O81", "side_Å": 12.35, "film's_density_g/cm³": 6.03}, "site": "cell 1, site 89 (InZn3), an O that was chosen at random, apart from its cell's others", "that_O_in_the_perfect_film": {"its_metals_(and_how_many_O_each_has)": "Zn at 1.93 Å (4 O), Zn at 2.02 Å (4 O), Zn at 2.03 Å (4 O), In at 2.11 Å (5 O)", "Bader_charge_e": -1.28, "electron's_potential_energy_over_the_mean_at_O_eV": -0.46, "atoms_within_3.5_Å_xyz": "O 0.00 0.00 0.00; Zn 0.92 1.59 0.58; Zn 0.86 -1.19 1.38; Zn -1.68 1.02 -0.49; In 0.08 -1.05 -1.82; O -2.50 0.75 1.26; O -2.57 -0.40 -1.51; O 0.70 0.75 -2.90; O 2.18 -1.51 -1.58; O -0.11 -0.81 3.03; Zn -1.96 -0.81 2.33; O 0.20 -2.99 1.06; O 2.33 2.20 -0.54; O -0.67 3.04 1.04; O 1.58 1.68 2.42; O -1.15 -2.85 -1.56; O 2.69 -1.20 1.81"}, "cell's_gap_eV": {"r²SCAN": 0.95, "HSE06": 2.07, "DD-PBE0": 2.78, "HISS": 2.97, "HSE06, relaxed": 2.12}, "calculated_static_permittivity_in_the_correction": 13.3, "charges": [{"charge": "+2", "starting_structures": "29, of which 6 went to another place or bonding", "film's_change": {"furthest_move": "Zn by 1.58 Å", "move_over_0.5_Å": "5 Zn and 2 O", "bonds_broken": "1 In–O and 3 Zn–O", "bonds_made": "6 Zn–O"}, "atoms_within_3.5_Å_xyz": "In -0.22 -0.88 -1.87; O 1.77 -0.81 -0.92; Zn 2.08 0.52 0.69; Zn 1.17 -1.80 1.69; O -2.27 -0.27 -1.70; O -2.52 0.69 1.18; O 0.57 0.82 -2.89; O 0.01 -0.84 2.94; Zn -1.86 -0.81 2.29; Zn -2.82 1.33 -0.59; O 2.38 2.04 -0.52; O 1.76 1.56 2.35; O 0.16 -3.18 1.09; O -1.18 -2.83 -1.52", "formation_energy_eV": {"r²SCAN": 3.22, "HSE06": 3.6, "DD-PBE0": 4.24, "HISS": 4.9, "HSE06, relaxed": 3.64}, "of_which_the_images'_correction_in_r²SCAN_eV": 0.44, "a_lower_form_one_hop_away": {"hop": "the vacancy moves", "barrier_in_r²SCAN_eV": 0.81, "formation_energy_eV": {"r²SCAN": 2.35, "HSE06": 2.62, "DD-PBE0": 3.26, "HISS": 3.87, "HSE06, relaxed": 2.67}}}, {"charge": "+1", "starting_structures": "8, of which 5 gave electrons to the conduction band", "trapped_electrons": {"of_the_highest_filled_level": "Zn with 3 O has 17% (and gains 0.31 e), Zn with 3 O has 14% (and gains 0.19 e)", "closest_of_those_metals": "Zn–Zn at 2.90 Å, against 2.87 in the perfect film"}, "film's_change": {"furthest_move": "O by 1.60 Å", "move_over_0.5_Å": "2 O and 4 Zn", "bonds_broken": "3 Zn–O", "bonds_made": "6 Zn–O"}, "trapped_electrons'_Kohn–Sham_level_eV": {"r²SCAN": -0.21, "HSE06": -0.7, "DD-PBE0": -1.35, "HISS": -1.2, "HSE06, relaxed": -0.74}, "formation_energy_eV": {"r²SCAN": 3.46, "HSE06": 3.55, "DD-PBE0": 3.89, "HISS": 4.46, "HSE06, relaxed": 3.59}, "of_which_the_images'_correction_in_r²SCAN_eV": 0.11}, {"charge": "0", "starting_structures": "38", "trapped_electrons": {"of_the_highest_filled_level": "Zn with 3 O has 17% (and gains 0.54 e), Zn with 3 O has 14% (and gains 0.35 e), In with 5 O has 5% (and gains 0.23 e)", "closest_of_those_metals": "Zn–Zn at 2.54 Å, against 2.87 in the perfect film"}, "film's_change": {"furthest_move": "O by 1.43 Å", "move_over_0.5_Å": "2 O and 3 Zn", "bonds_broken": "3 Zn–O", "bonds_made": "4 Zn–O"}, "atoms_within_3.5_Å_xyz": "Zn 0.99 1.01 0.27; Zn -1.43 1.01 -0.49; O 1.63 -0.91 -0.40; In -0.05 -0.91 -1.75; Zn 1.19 -1.55 1.49; O -2.37 0.77 1.23; O -2.53 -0.34 -1.44; O 1.54 1.52 2.14; O 0.00 -0.91 2.91; Zn -1.88 -0.84 2.29; O 0.70 0.76 -2.98; O 2.30 2.18 -0.61; O 0.18 -3.14 1.10; O -1.16 -2.82 -1.51", "trapped_electrons'_Kohn–Sham_level_eV": {"r²SCAN": -0.34, "HSE06": -0.9, "DD-PBE0": -1.57, "HISS": -1.39}, "formation_energy_eV": {"r²SCAN": 3.46, "HSE06": 3.32, "DD-PBE0": 3.34, "HISS": 3.9}}], "level_(+2/0)_from_the_conduction_edge_eV": {"r²SCAN": 0.12, "HSE06": -0.14, "DD-PBE0": -0.45, "HISS": -0.5}, "that_level_with_the_lower_forms_one_hop_away_eV": {"r²SCAN": 0.56, "HSE06": 0.35, "DD-PBE0": 0.04, "HISS": 0.01}, "stable_charge_at_the_conduction_edge,_before_any_hop": {"r²SCAN": "+2", "HSE06": "0", "DD-PBE0": "0", "HISS": "0"}, "those_methods_agree_on_it": false, "levels_with_every_charge_at_the_chosen_site_eV": {"(+2/+1)": {"r²SCAN": 0.24, "HSE06": -0.05, "DD-PBE0": -0.35, "HISS": -0.44, "HSE06, relaxed": -0.06}, "(+1/0)": {"r²SCAN": 0.0, "HSE06": -0.23, "DD-PBE0": -0.55, "HISS": -0.56}}, "correlation_energy_U_there,_the_second_electron's_level_less_the_first's_eV": {"r²SCAN": -0.25, "HSE06": -0.18, "DD-PBE0": -0.2, "HISS": -0.12}, "notes": ["At charge +1, in r²SCAN, the highest filled level lies over the conduction edge or within 0.6 eV of it, so in a larger cell the band may take its electrons.", "At charge 0, relaxing in HSE06 led to another structure, with a move of 0.6 Å, so that has no value.", "In HSE06, DD-PBE0 and HISS, the other charge is the stable one after that hop."], "note_on_the_runs": "A run of rough relaxations has up to four, with the time of all and the steps of the longest.", "run_times": ["rough r²SCAN relaxations of a search, in our DFT code, 44 runs (152 to 153 atoms): 41 to 719 s each on 8 vCPUs (AMD EPYC, Intel Xeon).", "relaxations with a learned potential, and not DFT, 2 runs (152 atoms): 6 to 7 s each on one shared H100.", "r²SCAN relaxation and single point, in our DFT code, 5 runs (152 to 153 atoms): 171 to 394 s each on 8 vCPUs (AMD EPYC, Intel Xeon).", "single points in HSE06, DD-PBE0, HISS, with the search for lower states, in our DFT code, 4 runs (152 to 153 atoms): 33 to 107 s each on one H200.", "HSE06 relaxation and single point, in our DFT code, 4 runs (152 to 153 atoms): 18 to 45 s each on one H200.", "rough r²SCAN relaxations of a search, in our DFT code, 5 runs (152 atoms): 179 to 371 s each on 4 vCPUs (AMD EPYC).", "the molecule O₂ in each method, in our DFT code (2 atoms): 72 s on one H200.", "r²SCAN force constants by finite differences, in our DFT code (153 atoms): 203 s on 8 vCPUs (AMD EPYC).", "r²SCAN relaxation and single point, in our DFT code (153 atoms): 15 s on one H200.", "single points in r²SCAN, HSE06, DD-PBE0, HISS, with the search for lower states, in our DFT code (153 atoms): 107 s on one H200.", "single points in HSE06, with the search for lower states, in our DFT code (153 atoms): 33 s on one H200."]}